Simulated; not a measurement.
{"formula": "LaPd8Cu4", "space_group": "I4/mmm", "property": "electric field gradients and quadrupole couplings", "method": {"name": "r²SCAN", "program": "our DFT code", "known_error": "In our tests on 74 crystals, 83 quadrupole couplings of various elements lay typically 10% from the measured ones, and within 25% four times in five, though small ones can be far off."}, "notes": ["The gradients are for atoms at rest. Vzz is the tensor's principal value of largest size. A coupling is the size of eQVzz/h, for the isotope's tabulated quadrupole moment Q (Stone, IAEA, INDC(NDS)-0833, 2021). A site's number counts its element's sites in the structure's order."], "caution": "Some of these results are doubtful; see the notes after them.", "structure": {"cell": {"a": 8.898, "c": 4.999}, "sites": [["La", "2a", 0, 0, 0], ["Pd", "8i", 0.3482, 0, 0], ["Pd", "8j", 0.279, 0.5, 0], ["Cu", "8f", 0.25, 0.25, 0.25]], "relaxed_in": "r²SCAN", "starting_structure": "a calculated one from the Open Quantum Materials Database"}, "values": {"sites": {"La": {"Vzz_1e21_V_per_m2": null}, "Pd1": {"Vzz_1e21_V_per_m2": 3.0, "asymmetry": 0.4, "isotope": "105Pd", "quadrupole_coupling_size_MHz": 47.8, "highest_NQR_line_MHz": 13.9}, "Pd2": {"Vzz_1e21_V_per_m2": -3.3, "asymmetry": 0.56, "isotope": "105Pd", "quadrupole_coupling_size_MHz": 52.7, "highest_NQR_line_MHz": 15.0}, "Cu": {"Vzz_1e21_V_per_m2": 2.39, "asymmetry": 0.2, "Vzz_axis": "at 50° to its shortest bond (to Cu)", "isotope": "63Cu", "quadrupole_coupling_size_MHz": 12.7, "highest_NQR_line_MHz": 6.38}}}, "ground_state": {"method": "r²SCAN", "program": "our DFT code", "energy_above_hull_meV_per_atom": 0, "magnetic_order": "none"}, "notes_on_the_results": {"notes": ["In 10²¹ V/m², Vzz comes out as −0.13 (asymmetry 0.00) at La. That isn't given as a value, since it changes much with the k-points.", "By Löwdin's projections, Cu's d orbitals hold 9.76 electrons, and dxy + dx²−y² − (dxz + dyz)/2 − dz² is −0.01, with z along the axis of Vzz. These counts move charge from anions to cations, so they compare only between sites with like neighbours, and to about 0.03 electron. A positive imbalance makes Vzz more positive, but uneven p orbitals, which aren't counted, often outweigh it.", "The gradient at Pd1 and Pd2 is what is left of large parts that cancel. In our repeats of gradients over 0.3 × 10²¹ V/m² that passed our other checks, our DFT code's and VASP's sizes differed by over a quarter at 3 of 36 sites of Pd and 12 of 55 of Pt.", "At Pd1 and Pd2, a coarser mesh of k-points may change the gradient by up to a quarter, or by 0.04 × 10²¹ V/m² where it is small."]}, "run_times": {"this_property": ["Our DFT code, r²SCAN single point with electric field gradients (13 atoms, 1,029 k-points): 16 s on 16 vCPUs (AMD EPYC).", "Our DFT code, r²SCAN single point with electric field gradients (13 atoms, 500 k-points): 33 s on 4 vCPUs (AMD EPYC).", "Our DFT code, r²SCAN single point (13 atoms, 500 k-points): 36 s on 4 vCPUs (AMD EPYC).", "Together these used 8.9 vCPU-minutes."]}}